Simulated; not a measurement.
{"film": "amorphous Ga₂O₃", "defect": "one added H", "method": "Plane-wave PAW DFT in VASP 6.6.1, with the potentials In_d, Ga_d_GW, Zn, O and H, at 450 eV, in a periodic amorphous cell of about 72 metal atoms, made self-consistent at the one k-point (¼, ¼, ¼). Each run begins with a rough one in PBEsol, which in a charged cell gives a BRMIX warning, as it starts from neutral atoms. Every run is a single point at a structure that r²SCAN relaxed in our DFT code, in a cell that a learned potential had quenched. A defect's structure is a minimum from a search about one site. It needn't be the lowest there, nor its charge the stable one. The cell has one defect for about 100 O, and a uniform background cancels any charge. Its O are matched to the perfect film's by the least movement, which also names any vacant site, and a distance from the defect is from the nearest of that site and its H. r²SCAN and LAK are meta-GGAs, and HSE06 is a screened hybrid. A shift is a core electron's binding energy, as XPS sees it, less its element's mean in the perfect cell. An initial-state shift has no hole, and is that of the depth of r²SCAN's 1s level, for the metals too. A shift with the hole comes from the cost in total energy of taking an electron from one atom's O 1s, In 3d, Ga 2p or Zn 2p shell and out of the cell, while the valence electrons relax, without spin, and the atoms and the other core electrons are held. That cost less the 1s level's depth is set against its mean over eight O, or two atoms of that metal, drawn at random from the perfect cell, and the difference is added to the initial-state shift. A defect's cell is aligned with the perfect one on the levels of the half of the atoms that lie furthest from the defect. The atoms described are any hydroxyl's O, the nearest metal to any H on metal and, where electrons are trapped, the nearby metal or pair of metals whose spheres gain most s electrons in r²SCAN. Beside an H, those must also match the metals that hold the electrons in our DFT code. If that leaves no O or no metal, the most changed one is added, which is that within 4 Å whose 1s level the defect moves most, up or down. In, Ga and Zn count as bonded to O within 2.65, 2.35 and 2.5 Å, and to H within 2.45, 2.2 and 2.25, and H to O within 1.3.", "film's_making": "The film is modelled by 8 cubic, periodic and stoichiometric cells of 180 atoms, with no surface and no hydrogen of their own. A learned potential cooled each from a melt, at 10 K/ps from 1,900 to 700 K, at no pressure. r²SCAN relaxed the cells to zero pressure, though a cube keeps a shear stress of about 1 GPa, and aged them: it put a vacancy (neutral, and +2) or a proton at each O, or a hydride beside each metal atom, relaxed, undid that and relaxed again, and kept any form that was over 0.04 eV lower with no O–O or metal–metal bond. A wider search can still find lower ones. A sputtered or ALD film isn't made so, and its structure may differ.", "known_errors": "An initial-state shift can have the wrong sign beside a defect: in our first 450 or so defects, r²SCAN's hole added 0.4 to 1.0 eV at a hydroxyl, and took 0.3 to 1.0 eV from a metal with trapped electrons, 0.2 ± 0.1 from a hydride's metal and 0.1 ± 0.2 from an O beside a vacancy. Beside a charged defect that was alone, with no free carriers, the shifts would be roughly 0.2 eV higher for each positive charge and lower for each negative one, which can be 100% of them, and that isn't added. The few drawn atoms leave the zero of the shifts with a hole unsure by about 0.04 eV, or 8% of a shift of 0.5 eV. In five defects' cells, a cutoff of 600 eV or four k-points moved r²SCAN's shifts by at most 0.01 eV, or 2% of their mean size. Between gases, such shifts were within about 5% of those of PySCF with all electrons, though each metal had only two or three gases. No larger cell was tried, and no second code has repeated a film.", "lab_check": "Against hydroxyls' measured O 1s shifts in eight crystalline hydroxides and oxyhydroxides, r²SCAN's were 14% (0.16 eV) off on average, mostly too small, which passes our bar of 25%. LAK's and HSE06's were 12% off. In amorphous InGaZnO₄, ZnGa₂O₄ and ZnAl₂O₄, seven separations of O 1s from a metal's line, less the same in that metal's own oxide, were 92% (0.23 eV) off in r²SCAN, which misses that bar, though the sources themselves scatter by 0.1 to 0.3 eV. The shifts of metal–metal bonds in GaSe and InSe had the right sign and were 33% too small, but are too few for a test. No shift at a vacancy or a hydride was checked.", "series": "XPS shifts: added H atoms in amorphous Ga₂O₃", "cell": {"name": "cell 3, site 104", "atoms_with_no_defect": "Ga72 O108", "side_Å": 12.74, "film's_density_g/cm³": 5.26}, "charge": "+1", "hydrogen_is": "a hydroxyl", "atoms_within_4_Å_of_the_defect_or_described_below,_by_their_numbers_in_this_cell,_xyz_in_Å": "H 180: 0.00 0.00 0.00; O 105: 0.27 0.73 -0.59; O 85: -0.89 -1.40 0.91; O 117: 0.53 0.85 2.10; Ga 61: 0.82 2.09 0.69; O 87: -1.92 -0.67 -1.29; Ga 16: -0.67 -2.18 -0.83; Ga 60: -1.09 1.07 -1.96; Ga 7: -0.96 -0.14 2.51; Ga 22: -2.97 -0.66 0.32; O 104: -2.55 0.40 1.72; Ga 52: 1.57 -0.85 -2.57; O 134: 2.48 -1.68 -1.15; O 156: 0.15 0.23 -3.21; Ga 55: 0.17 -2.71 1.81; O 159: -2.51 1.93 -0.94; O 162: 2.64 2.06 0.18; O 151: 0.25 -2.26 -2.47; O 157: 0.52 -3.34 0.05; O 121: -0.27 3.39 -0.11; O 177: -0.24 -1.61 3.44; O 109: -0.44 2.68 -2.67; O 174: 3.60 -0.54 1.13; Ga 39: -2.13 3.28 0.26", "atoms": [{"line": "O 1s of atom 105", "is": "a hydroxyl's O", "neighbours_(and_how_many_O_each_metal_has)": "Ga at 1.95 Å (5 O), Ga at 1.96 Å (5 O); H at 0.975 Å", "from_the_defect_Å": 0.98, "in_the_perfect_film": "Ga at 1.85 Å (4 O), Ga at 1.97 Å (5 O), Ga at 2.13 Å (6 O)", "moved_from_there_Å": 0.56, "initial-state_shift_in_r²SCAN_eV": 0.62, "of_which_the_change_from_the_perfect_film_eV": 0.79, "shift_with_the_hole_eV": {"r²SCAN": 1.14, "LAK": 1.29, "HSE06": 1.14}}, {"line": "Ga 2p of atom 52", "is": "the most changed metal within 4 Å", "neighbours": "O at 1.88, 1.88, 1.89, 1.94 and 2.20 Å; nearest metal Ga at 3.05 Å", "from_the_defect_Å": 3.13, "in_the_perfect_film": "O at 1.93, 1.94, 1.94, 1.95, 2.13 and 2.22 Å; nearest metal Ga at 2.94 Å", "moved_from_there_Å": 0.2, "initial-state_shift_in_r²SCAN_eV": 0.09, "of_which_the_change_from_the_perfect_film_eV": 0.3, "shift_with_the_hole_eV": {"r²SCAN": 0.07, "LAK": 0.1, "HSE06": 0.08}}], "other_atoms_within_4_Å": {"columns": "the atom (and its neighbours), its distance from the defect in Å, its initial-state shift in r²SCAN, and the change in that from the perfect film, in eV", "rows": ["O 85 (Ga4) 1.89 0.13 0.28", "O 117 (Ga3) 2.32 0.43 -0.11", "Ga 61 (5 O, was 4 O) 2.35 0.20 0.09", "O 87 (Ga4) 2.41 0.55 0.25", "Ga 16 (5 O) 2.43 0.08 0.28", "Ga 60 (5 O) 2.49 0.04 0.16", "Ga 7 (5 O) 2.69 0.16 0.07", "Ga 22 (5 O) 3.06 0.21 0.22", "O 104 (Ga3) 3.10 0.10 0.19", "O 134 (Ga3) 3.21 -0.17 0.46", "O 156 (Ga3) 3.22 -0.01 0.52", "Ga 55 (5 O) 3.26 -0.22 0.06", "O 159 (Ga3) 3.31 -0.06 0.10", "O 162 (Ga3) 3.35 0.13 0.00", "O 151 (Ga3) 3.36 -0.27 0.33", "O 157 (Ga3) 3.38 -0.32 0.22", "O 121 (Ga3) 3.40 0.09 -0.07", "O 177 (Ga3) 3.81 0.04 0.09", "O 109 (Ga3) 3.81 -0.51 0.04", "O 174 (Ga3) 3.82 -0.19 0.06", "Ga 39 (4 O) 3.92 0.35 -0.11"]}, "initial-state_shifts_in_r²SCAN_of_the_cell's_107_O_other_than_a_hydroxyl's": {"mean_change_from_the_perfect_film_of_the_14_within_4_Å_eV": 0.17, "greatest_eV": {"here": 0.91, "at_the_same_sites_in_the_perfect_film": 0.91}, "number_over_+0.8_eV": {"here": 1, "at_the_same_sites_in_the_perfect_film": 1}}, "rough_addition_to_the_shifts_beside_the_defect_if_it_were_alone,_with_no_background_or_free_carriers,_as_a_point_charge_in_the_film's_calculated_static_permittivity_eV": 0.24, "mean_seconds_for_one_hole_on_16_vCPUs,_with_the_last_two_starting_from_r²SCAN's_orbitals": {"the start in PBEsol": 300, "r²SCAN": 436, "LAK": 400, "HSE06": 2896}, "run_times": ["r²SCAN ground state, with core levels and field gradients, in VASP, 2 runs (180 to 181 atoms): 475 to 775 s each on 16 vCPUs (AMD EPYC, Intel Xeon).", "single points with a core hole in r²SCAN, then LAK, then HSE06, in VASP, 2 runs (181 atoms): 3,408 to 4,660 s each on 16 vCPUs (AMD EPYC).", "LAK ground state, with core levels and field gradients, in VASP (181 atoms): 766 s on 16 vCPUs (AMD EPYC).", "HSE06 ground state, with core levels and field gradients, in VASP (181 atoms): 2,698 s on 16 vCPUs (Intel Xeon)."]}